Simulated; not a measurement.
{"material": "amorphous SiO₂/largely crystalline HfO₂ with an oxide layer of 50% Mo and 50% Pm", "family": "dipole layers between amorphous silica and largely crystalline hafnia", "design": {"dopant": "Mo", "codopant": "Pm", "share": 50}, "added_cations_1e14_per_cm2": {"Mo": 3.63, "Pm": 3.63}, "method": "Learned potentials made this structure. NEP89 quenched the two films, and PET-MAD relaxed them, and then, with every mass set to 25 u, melted the middle of the stack at 5000 K, held it at 3200 K for 4.5 ps, cooled it to 1400 K in 9 ps and then to 100 K, and relaxed it. r²SCAN in our DFT code at 500 eV (PAW, Γ point, dipole correction) then relaxed it for up to 12 steps, towards 0.12 eV/Å. Atoms tagged 0 stayed where the potentials put them, and those tagged 2 moved as one body. The undoped stacks' and crystalline oxides' values were calculated beforehand in our DFT code, with the same PAW files. A threshold shift is the vacuum step of a blank, which is the same stack with a layer of HfO₂, less this stack's. The learned potential is poor for open 4f shells, so it melted La in place of Pm, and only the DFT relaxation tells the two apart. There Pm is trivalent, with its 4f electrons held in the core, so their levels are left out of the gap.", "check_against_measurements": "This method missed its check: for six elements, differences between mean shifts were 0.32 V off, where 0.25 was allowed and predicting no change gives 0.44. That supports a large change's direction, and not its size. The other quantities are unchecked. No measured shift was compared for Mo. No measured shift was compared for Pm.", "limits": "There is no silicon channel, gate metal or fixed charge, and the layer was put at the interface by hand. The potentials have no explicit long-range electrostatics. PET-MAD's energies favour large dipoles more than r²SCAN's do, so it probably exaggerates differences between layers. The slab's free faces can set its gap. The melt's height is fixed by an assumed volume for each oxide, which the added thickness mostly repeats.", "note": "This is one small glass. Its step scatters from glass to glass by 0.6 to 1.2 V, depending on the layer, so only the mean of many is a prediction. A state's shares are as our DFT code divides it among the atoms, and another division would give other shares.", "caution": "Some of these results are doubtful; see the notes after them.", "zero_of_the_shifts": "The blank only adds HfO₂ to HfO₂, which should shift nothing, yet its vacuum step lies 0.26 ± 0.05 V from that of the stack with no layer, for an unknown cause. So the zero of these shifts is unsure by about that much, and those from the blank were mostly more negative than the measured ones.", "threshold_shift_of_all_cells_V": {"mean": -0.366, "standard_error": 0.074, "cells": 124, "mean_from_the_stack_with_no_layer": -0.095}, "r2SCAN": {"vacuum_step_hafnia_less_silica_eV": -1.047, "slab_gap_eV": 2.112, "highest_filled_state_shares": {"O": 0.96, "Si": 0.0, "Hf": 0.04, "Pm": 0.0, "Mo": 0.0}, "lowest_empty_state_shares": {"O": 0.41, "Si": 0.01, "Hf": 0.03, "Pm": 0.0, "Mo": 0.55}, "threshold_shift_V": -0.778, "largest_force_left_eV_per_angstrom": 0.117, "dopants": {"Mo": {"effective_coordination_number": 4.27, "oxygen_bond_angstrom": 1.802, "share_of_its_oxygens_on_Si": 0.22, "share_of_its_oxygens_on_Hf": 0.5}, "Pm": {"effective_coordination_number": 4.92, "oxygen_bond_angstrom": 2.349, "share_of_its_oxygens_on_Si": 0.39, "share_of_its_oxygens_on_Hf": 0.39}}, "Si_O_Si_bridges": 41, "oxygens_on_one_Si": 14, "O_O_bonds": 0}, "structure_from_the_learned_potentials": {"cell_angstrom": [10.5, 10.5, 30.0], "elements": "O Si O O O O O O Si Si O O O Si O O O Si O O Si O O O Si Si O Si Si Si Si O O O O O O Si Si O Si O Si O O O O O Si Si O O O Si O O O Si O O Si O Si O O Si Si O O O O O Hf O O O Hf O O O O O O O O O Hf O Hf O O O O O O O Hf O O O O O Hf O Hf O O O Hf O Hf Hf Hf O O O Hf O Hf Hf O O O Hf Hf O Hf O Hf O O Hf O O O Hf O Hf Hf Hf O Hf O O O Pm O O O O O O O Mo Mo O Mo Pm Pm O Mo O O O O O O Pm O O", "tags": "11000011000111110101000110110001100010001001010111000100100101010110100021211122221122221212212211122111121222221212111121122122212211111212211111111111111111111111111111", "positions_angstrom": [[0.992, 6.561, 11.561], [0.721, 1.241, 9.231], [7.84, 9.416, 5.644], [8.157, 5.403, 7.433], [1.144, 0.239, 5.89], [3.814, 4.537, 5.631], [6.52, 8.817, 10.329], [6.512, 0.893, 9.781], [5.002, 1.686, 6.166], [2.759, 5.348, 6.594], [5.724, 2.92, 5.42], [3.424, 0.077, 12.091], [4.219, 10.056, 9.595], [2.99, 10.048, 10.639], [8.752, 5.039, 15.65], [4.496, 7.331, 13.905], [7.448, 3.324, 8.942], [0.711, 5.468, 12.712], [1.737, 1.59, 8.013], [2.71, 2.278, 13.678], [8.158, 5.497, 5.806], [0.932, 2.723, 5.692], [3.029, 6.828, 6.012], [9.3, 4.744, 9.908], [8.825, 6.241, 14.615], [9.995, 9.21, 8.696], [10.089, 8.424, 10.15], [9.766, 3.509, 10.898], [6.322, 9.556, 6.21], [4.019, 7.942, 6.628], [8.679, 4.283, 8.483], [5.067, 5.624, 10.044], [5.986, 4.899, 12.319], [1.177, 5.092, 6.492], [6.14, 9.698, 7.828], [0.122, 8.522, 5.648], [8.538, 2.771, 11.606], [4.744, 5.787, 8.49], [5.435, 4.437, 5.875], [9.903, 0.354, 8.746], [5.008, 4.398, 11.144], [5.652, 0.36, 5.55], [0.051, 3.935, 6.27], [4.513, 8.23, 16.423], [9.838, 3.474, 7.665], [5.246, 3.073, 10.23], [8.956, 8.503, 7.684], [2.317, 8.558, 10.701], [0.858, 8.158, 11.266], [6.167, 2.328, 9.114], [4.578, 7.365, 8.064], [5.369, 8.294, 5.796], [9.338, 4.465, 5.316], [3.648, 8.157, 15.02], [8.583, 6.984, 5.405], [2.973, 9.179, 6.537], [0.177, 2.505, 10.039], [1.333, 9.26, 6.494], [5.412, 1.902, 7.711], [0.206, 4.099, 12.051], [9.041, 8.372, 6.062], [2.464, 7.236, 15.706], [1.845, 1.586, 6.393], [1.665, 0.453, 10.283], [5.596, 4.886, 7.437], [3.071, 3.831, 13.464], [5.848, 9.934, 9.401], [3.397, 1.702, 5.983], [9.155, 7.625, 15.486], [3.217, 5.222, 8.176], [0.969, 8.95, 8.051], [6.674, 5.241, 5.176], [6.445, 7.778, 24.398], [0.367, 8.973, 12.561], [10.401, 6.04, 24.771], [1.394, 5.628, 20.673], [8.804, 3.796, 17.151], [9.267, 2.585, 21.197], [2.343, 9.536, 24.818], [5.148, 9.527, 24.767], [2.662, 4.28, 22.994], [10.442, 4.291, 22.808], [6.68, 6.219, 20.343], [3.038, 3.128, 17.241], [2.344, 6.03, 24.812], [7.918, 0.781, 23.007], [6.444, 0.779, 24.394], [7.59, 9.532, 24.824], [3.071, 4.428, 20.111], [10.449, 0.783, 22.811], [7.468, 6.636, 13.848], [10.394, 2.543, 24.762], [2.668, 0.781, 23.003], [9.808, 9.616, 17.24], [5.199, 7.773, 22.809], [7.92, 7.786, 23.013], [5.02, 7.706, 20.702], [8.601, 1.996, 16.45], [6.924, 0.6, 18.922], [5.191, 4.277, 22.801], [2.338, 2.535, 24.813], [5.339, 1.892, 16.154], [8.289, 0.911, 20.499], [8.902, 9.545, 21.172], [5.622, 5.733, 14.103], [10.45, 7.797, 22.818], [1.269, 1.289, 16.172], [7.914, 4.287, 23.001], [3.782, 6.03, 23.284], [7.585, 2.532, 24.813], [9.032, 6.036, 23.297], [1.194, 4.284, 24.391], [4.971, 3.801, 16.795], [5.197, 0.774, 22.806], [4.027, 9.401, 21.2], [5.147, 6.023, 24.763], [8.143, 7.726, 20.273], [1.445, 9.261, 20.733], [0.725, 7.457, 20.991], [10.278, 4.231, 20.593], [5.143, 2.531, 24.76], [8.742, 0.142, 11.414], [1.789, 8.563, 17.988], [1.2, 7.786, 24.401], [1.195, 0.784, 24.396], [9.357, 6.186, 21.18], [3.784, 9.531, 23.29], [7.59, 6.028, 24.822], [9.028, 2.536, 23.288], [10.072, 7.988, 19.446], [10.4, 9.544, 24.782], [3.778, 2.531, 23.283], [3.69, 2.758, 21.052], [8.72, 4.385, 19.167], [6.694, 2.447, 20.656], [6.968, 1.212, 17.07], [6.574, 8.901, 20.419], [6.44, 4.28, 24.389], [0.581, 9.883, 19.131], [9.036, 9.536, 23.302], [2.668, 7.783, 23.006], [6.673, 4.195, 19.788], [1.317, 3.393, 19.602], [7.835, 7.747, 18.119], [9.455, 1.212, 13.853], [4.902, 0.791, 13.742], [3.604, 4.107, 11.931], [2.003, 0.878, 18.724], [6.66, 2.168, 13.289], [5.926, 5.321, 16.045], [7.022, 10.174, 13.212], [4.241, 4.183, 14.578], [9.738, 0.852, 19.211], [1.551, 2.247, 17.58], [3.08, 7.449, 17.549], [6.818, 3.322, 17.795], [8.128, 1.228, 12.708], [8.0, 8.521, 11.902], [4.754, 0.846, 20.36], [4.816, 4.238, 18.91], [8.457, 8.679, 16.776], [1.918, 4.978, 13.666], [4.281, 7.876, 18.842], [10.025, 6.133, 13.583], [2.806, 5.799, 18.119], [7.213, 9.814, 16.197], [0.234, 3.49, 17.321], [1.329, 0.347, 13.62], [3.904, 6.005, 21.126], [3.18, 9.63, 14.574]]}, "structure_after_r2SCAN": {"cell_angstrom": [10.5, 10.5, 30.0], "elements": "O Si O O O O O O Si Si O O O Si O O O Si O O Si O O O Si Si O Si Si Si Si O O O O O O Si Si O Si O Si O O O O O Si Si O O O Si O O O Si O O Si O Si O O Si Si O O O O O Hf O O O Hf O O O O O O O O O Hf O Hf O O O O O O O Hf O O O O O Hf O Hf O O O Hf O Hf Hf Hf O O O Hf O Hf Hf O O O Hf Hf O Hf O Hf O O Hf O O O Hf O Hf Hf Hf O Hf O O O Pm O O O O O O O Mo Mo O Mo Pm Pm O Mo O O O O O O Pm O O", "tags": "11000011000111110101000110110001100010001001010111000100100101010110100021211122221122221212212211122111121222221212111121122122212211111212211111111111111111111111111111", "positions_angstrom": [[1.143, 6.668, 11.505], [0.711, 1.26, 9.232], [7.84, 9.416, 5.644], [8.157, 5.403, 7.433], [1.144, 0.239, 5.89], [3.814, 4.537, 5.631], [6.514, 8.826, 10.309], [6.573, 0.904, 9.759], [5.002, 1.686, 6.166], [2.759, 5.348, 6.594], [5.724, 2.92, 5.42], [3.479, 0.198, 12.074], [4.254, 10.174, 9.576], [3.034, 10.159, 10.628], [8.904, 5.633, 15.663], [4.595, 7.451, 13.702], [7.448, 3.324, 8.942], [0.792, 5.579, 12.634], [1.737, 1.59, 8.013], [2.901, 2.379, 13.632], [8.158, 5.497, 5.806], [0.932, 2.723, 5.692], [3.029, 6.828, 6.012], [9.285, 4.775, 9.899], [8.91, 6.622, 14.427], [9.995, 9.21, 8.696], [10.117, 8.489, 10.19], [9.805, 3.573, 10.892], [6.322, 9.556, 6.21], [4.019, 7.942, 6.628], [8.679, 4.283, 8.483], [5.122, 5.631, 10.024], [6.093, 4.791, 12.254], [1.177, 5.092, 6.492], [6.14, 9.698, 7.828], [0.122, 8.522, 5.648], [8.619, 2.865, 11.712], [4.744, 5.787, 8.49], [5.435, 4.437, 5.875], [9.903, 0.354, 8.746], [5.05, 4.401, 11.098], [5.652, 0.36, 5.55], [0.051, 3.935, 6.27], [4.645, 8.202, 16.262], [9.838, 3.474, 7.665], [5.228, 3.05, 10.213], [8.956, 8.503, 7.684], [2.399, 8.658, 10.626], [0.964, 8.268, 11.254], [6.175, 2.324, 9.098], [4.578, 7.365, 8.064], [5.369, 8.294, 5.796], [9.338, 4.465, 5.316], [3.808, 8.282, 14.849], [8.583, 6.984, 5.405], [2.973, 9.179, 6.537], [0.14, 2.529, 10.015], [1.333, 9.26, 6.494], [5.412, 1.902, 7.711], [0.299, 4.214, 11.961], [9.041, 8.372, 6.062], [2.504, 7.506, 15.476], [1.845, 1.586, 6.393], [1.689, 0.54, 10.295], [5.596, 4.886, 7.437], [3.128, 3.956, 13.419], [5.868, 9.964, 9.394], [3.397, 1.702, 5.983], [9.128, 8.165, 15.013], [3.217, 5.222, 8.176], [0.969, 8.95, 8.051], [6.674, 5.241, 5.176], [6.49, 8.149, 24.144], [0.591, 9.127, 12.553], [10.446, 6.41, 24.517], [1.428, 5.984, 20.5], [8.792, 4.191, 16.968], [9.322, 2.945, 20.951], [2.388, 9.906, 24.564], [5.193, 9.898, 24.514], [2.706, 4.651, 22.74], [10.487, 4.662, 22.554], [6.716, 6.58, 20.066], [3.017, 3.514, 16.993], [2.388, 6.401, 24.558], [7.962, 1.152, 22.753], [6.488, 1.15, 24.14], [7.634, 9.903, 24.57], [3.093, 4.779, 19.906], [10.493, 1.153, 22.557], [7.556, 6.824, 13.56], [10.438, 2.914, 24.508], [2.712, 1.151, 22.749], [9.783, 10.002, 16.978], [5.243, 8.143, 22.555], [7.965, 8.156, 22.759], [5.056, 8.091, 20.447], [8.598, 2.42, 16.188], [6.947, 0.986, 18.736], [5.236, 4.648, 22.548], [2.382, 2.906, 24.559], [5.317, 2.146, 16.024], [8.375, 1.265, 20.254], [8.953, 9.889, 20.903], [5.746, 5.857, 13.9], [10.495, 8.167, 22.564], [1.335, 1.577, 15.934], [7.959, 4.657, 22.747], [3.826, 6.4, 23.031], [7.629, 2.903, 24.559], [9.077, 6.406, 23.043], [1.238, 4.655, 24.137], [5.006, 4.066, 16.592], [5.242, 1.145, 22.552], [4.107, 9.797, 20.957], [5.191, 6.394, 24.509], [8.181, 8.063, 19.941], [1.513, 9.582, 20.428], [0.752, 7.813, 20.742], [10.312, 4.599, 20.363], [5.187, 2.901, 24.506], [8.806, 0.251, 11.406], [1.784, 8.991, 17.597], [1.244, 8.156, 24.147], [1.239, 1.155, 24.142], [9.39, 6.572, 20.927], [3.828, 9.902, 23.036], [7.634, 6.399, 24.568], [9.072, 2.906, 23.034], [10.125, 8.335, 19.164], [10.444, 9.914, 24.528], [3.823, 2.902, 23.029], [3.763, 3.094, 20.807], [8.73, 4.747, 18.972], [6.746, 2.801, 20.474], [7.019, 1.575, 16.876], [6.627, 9.244, 20.09], [6.484, 4.65, 24.136], [0.635, 10.211, 18.841], [9.081, 9.906, 23.048], [2.713, 8.154, 22.752], [6.676, 4.538, 19.595], [1.356, 3.759, 19.4], [7.913, 8.06, 17.776], [9.666, 1.116, 13.835], [5.003, 0.938, 13.675], [3.63, 4.254, 11.884], [2.043, 1.243, 18.493], [6.893, 2.215, 13.555], [6.18, 5.426, 15.774], [7.013, 10.277, 13.088], [4.277, 4.431, 14.5], [9.787, 1.201, 18.937], [1.568, 2.573, 17.339], [3.044, 7.754, 17.347], [6.84, 3.619, 17.657], [8.282, 1.305, 12.77], [8.017, 8.703, 11.829], [4.906, 1.236, 20.214], [4.824, 4.596, 18.677], [8.455, 9.065, 16.452], [1.928, 5.041, 13.645], [4.167, 8.284, 18.653], [10.101, 6.312, 13.434], [2.688, 6.163, 18.007], [7.159, 10.193, 15.982], [0.211, 3.767, 17.136], [1.539, 0.434, 13.642], [3.955, 6.378, 20.878], [3.46, 9.831, 14.533]]}, "notes_on_the_results": {"known_limit": "Where our DFT code holds a lanthanide's 4f shell in the core, it uses pslibrary's PAW files with an added f projector. That projector was set by agreement with VASP, so a repeat in VASP isn't wholly independent. "}, "run_times": ["melt and quench of 2 cells with the learned potential PET-MAD, 64 runs (170 atoms): 2,472 to 7,018 s each on 4 vCPUs (AMD EPYC, Intel Xeon).", "r²SCAN relaxation in our DFT code, 126 runs (170 atoms): 130 to 1,284 s each on 16 vCPUs (AMD EPYC, Intel Xeon).", "HSE06 single point in our DFT code, 4 runs (170 atoms): 498 to 1,972 s each on 16 vCPUs (AMD EPYC, Intel Xeon)."]}